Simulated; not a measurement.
{"formula": "AgIrAsO6", "space_group": "P-31c", "property": "band gap", "method": {"name": "HSE06, without phonons or spin–orbit coupling", "program": "dft", "known_error": "In our one test on a magnet of a 4d or 5d metal HSE06's gap was about 2 eV wider than the measured one, and in 44 magnetic insulators of 3d metals it missed by 0.7 eV on average."}, "notes": ["Whether the gap is direct is judged in the zone of the magnetic cell, which is twice as large as the crystal's primitive cell and folds its bands.", "HSE06 with spin–orbit coupling isn't set up here for magnets.", "Spin–orbit coupling, which is left out, may change this gap.", "An atomic sphere holds only a third to three quarters of a 4d or 5d ion's spin.", "The remaining notes are on the crystal's structure and ground state.", "Without a U, r²SCAN can turn an insulating oxide or halide with moments into a metal.", "The magnetic orders were compared without spin–orbit coupling, which is strong on Ir, and can change which is lowest.", "r²SCAN can give a metal moments that are too large, or that the real one lacks, and can choose the wrong order."], "caution": "Some of these results are doubtful; see the notes after them.", "values": {"band_gap_eV": 0.05, "gap_type": "indirect", "least_direct_gap_eV": 0.26, "band_gap_with_spin_orbit_eV": null, "sizes_of_the_largest_moments_within_atomic_spheres_μB": {"Ir": 1.02, "O": 0.18}}, "structure": {"cell": {"a": 5.037, "c": 9.64}, "sites": [["Ag", "2b", 0, 0, 0], ["Ir", "2c", "1/3", "2/3", 0.25], ["As", "2d", "2/3", "1/3", 0.25], ["O", "12i", 0.0126, 0.3812, 0.6422]], "relaxed_in": "r²SCAN", "starting_structure": "a calculated one from the Alexandria database"}, "ground_state": {"method": "r²SCAN", "program": "dft", "energy_above_hull_meV_per_atom": 47, "band_gap_eV": 0.0, "band_gap_with_spin_orbit_eV": 0.0, "magnetic_order": "antiferromagnetic"}, "notes_on_the_results": {"notes": ["HSE06 can hold up moments and open a false gap in a compound of a 4d or 5d metal that is really a metal, as many ruthenates and molybdates are.", "The remaining notes are on the crystal's structure and ground state.", "In its magnetic order, a distortion strains the crystal by up to 1.1% and shifts atoms by up to 0.03 Å, which is averaged out in the structure that is given."]}, "run_times": {"this_property": ["HSE06 single point with band energies, 2 runs (36 atoms, 45 k-points, spin-polarised): 2.4 min (bands at 7 k-points) and 2.6 min (bands at 15 k-points) on 32 vCPUs (AMD EPYC).", "PBEsol+U single point, 4 runs (36 atoms, 6 k-points, spin-polarised): 13 to 65 s each on 4 vCPUs (AMD EPYC), summing to 1.8 min.", "PBEsol+U search for the lowest filling of the orbitals (36 atoms, 6 k-points, spin-polarised, light settings): 36 s on 4 vCPUs (AMD EPYC).", "HSE06 single point with band energies (36 atoms, 45 k-points, bands at 15 k-points, spin-polarised): 25 min on 32 vCPUs (AMD EPYC).", "Together these used 16 vCPU-hours."]}}